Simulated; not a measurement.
{"formula": "Ba3CrO5", "space_group": "I4/mcm", "property": "lattice thermal conductivity", "of": {"temperature_K": 300}, "method": {"name": "harmonic phonons by finite displacements in r²SCAN+U", "program": "Our DFT code for the forces and phonopy 4.13 for the interpolation, with our own scripts for the force constants and sums", "known_error": "In our tests of r²SCAN, 11 of 136 crystals with a measured structure had an imaginary mode, and in 7 crystals whose lowest mode was at 20i to 73i cm⁻¹, VASP's lay within 9 cm⁻¹ of it."}, "notes": ["Wavevectors q are in the reciprocal axes of the conventional cell.", "The remaining notes are on the crystal's structure and ground state.", "In our tests on oxides, the gap in r²SCAN with a U missed measured ones by 0.5 eV on average, and was about as often too wide as too narrow.", "r²SCAN+U can choose the wrong magnetic order, or give one to a crystal that really has none."], "caution": "Some of these results are doubtful; see the notes after them.", "values": {"conductivity_W_per_m_K": null}, "structure": {"cell": {"a": 7.285, "c": 11.723}, "sites": [["Ba", "4a", 0, 0, 0.25], ["Ba", "8h", 0.18, 0.68, 0], ["Cr", "4b", 0, 0.5, 0.25], ["O", "4c", 0, 0, 0], ["O", "16l", 0.1357, 0.6357, 0.3424]], "relaxed_in": "r²SCAN+U (U = 1 eV on Cr)", "starting_structure": "a calculated one from the Materials Project"}, "ground_state": {"method": "r²SCAN+U", "program": "our DFT code", "energy_above_hull_meV_per_atom": 0, "magnetic_order": "antiferromagnetic"}, "notes_on_the_results": {"notes": ["No conductivity was calculated, since the Boltzmann equation needs every phonon to be real.", "There are imaginary modes at 3 of the 4 wavevectors that were calculated. The lowest calculated mode is 76i cm⁻¹ at the zone-boundary point q = (0, 0, 1). It has 88% of its kinetic energy on O and 12% on Ba. O moves furthest. So the crystal would distort at 0 K, unless zero-point motion prevents it. Heat can make such a structure stable, which harmonic phonons can't show."]}, "run_times": {"this_property": ["Our DFT code, r²SCAN+U single point (18 atoms, 128 k-points, spin-polarised): 1.8 min on 4 vCPUs (AMD EPYC).", "Our DFT code, r²SCAN+U single point, 41 runs (spin-polarised): from 48 s (18 atoms, 128 k-points) to 2.8 min (36 atoms, 64 k-points) on 16 vCPUs (AMD EPYC), summing to 66 min.", "Our DFT code, PBEsol+U single point, 5 runs (18 atoms, spin-polarised): from 10 s (16 k-points, light settings) to 47 s (128 k-points) on 4 vCPUs (AMD EPYC), summing to 1.9 min.", "Our DFT code, PBEsol+U search for the lowest filling of the orbitals, 2 runs (18 atoms, 2×2×2 k-mesh, spin-polarised, light settings): 8 to 9 s each on 4 vCPUs (AMD EPYC).", "Our DFT code, PBEsol+U relaxation (18 atoms, 32 k-points, spin-polarised, 5 steps): 41 s on 4 vCPUs (AMD EPYC).", "Our DFT code, PBEsol+U single point with band energies (18 atoms, 128 k-points, bands at 43 k-points, spin-polarised): 22 s on 16 vCPUs (AMD EPYC).", "Our DFT code, PBEsol+U single point with band energies (18 atoms, 128 k-points, bands at 12 k-points, spin-polarised): 62 s on 4 vCPUs (AMD EPYC).", "Our DFT code, PBEsol+U DFPT permittivity and Born charges with their ground state (18 atoms, 75 k-points, 144-point k-mesh for the field's response in a reduced basis, spin-polarised): 4.3 min on 16 vCPUs (AMD EPYC).", "phonopy, phonon spectrum and thermal properties from given force constants (18 atoms): 4 s on 4 vCPUs (AMD EPYC).", "phonopy, phonon density of states from given force constants (18 atoms): 3 s on 4 vCPUs (AMD EPYC).", "Together these used 19 vCPU-hours."]}}